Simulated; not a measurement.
{"reaction": "Pd(hfac)2 → Pd(hfac) + hfac", "what": "Loss of hfac from bis(hexafluoroacetylacetonato)palladium as a radical, in the gas", "ligands": {"hfac": "hexafluoroacetylacetonato"}, "about": "Each species is calculated as one uncharged molecule in vacuum, in its lowest form found, whatever its form in a real solid, liquid or vapour. Molecules are chosen to fill series, and some have never been made.", "series": ["Loss of hfac from M(hfac)2 as a radical, in the gas", "Loss of X from PdX2 as a radical, in the gas"], "method": {"program": "The DFT code, in Gaussian basis sets, with all electrons and scalar relativity (X2C).", "structures": "Shapes, conformers and spins were searched with the learned potential OrbMol-v2. The lowest few of each spin were then relaxed in PBE0-D3(BJ), which also gave the harmonic vibrations. That used x2c-TZVPPall on C and H, and the energies' basis on other atoms.", "energies": "Single points on those structures, each with a search for lower electronic states, in x2c-TZVPPall (quadruple zeta from K on) with added diffuse functions, and with no counterpoise correction. Open shells are unrestricted, and so is a singlet where that lowers it. Each species has the spin that is lowest in ωB97M-V, which is the main method. ωB97M(2) is a double hybrid. Its second-order term can fail badly for a partly filled d shell, above all in the first row.", "thermal_terms": "An ideal gas at 1 bar, of rigid rotors with PBE0-D3(BJ)'s unscaled harmonic vibrations. The entropy of modes under about 100 cm⁻¹ is damped by Grimme's formula. Only one conformer counts, so entropies and free energies of floppy molecules are rough. All the methods share these terms, and the spin–orbit shift.", "charges_and_bond_orders": "Intrinsic charges and spin populations come from the DFT code's own form of intrinsic atomic orbitals, and bond orders are Wiberg–Mayer indices in similar orbitals.", "spin_orbit_coupling": "Its shift is that of self-consistent two-component PBE0, in a triple-zeta basis with spin–orbit core potentials on heavy atoms. A light degenerate radical has its first-order lowering instead, and a free F, Cl or Br atom has its hydride's shift plus that lowering (an atom's from the DFT code's built-in PBE atom)."}, "check_against_measurements": "This reaction counts as unchecked, as the check had too few cases like it. On 30 measured transition metals' bond enthalpies (nearly all to F, Cl or methyl, and none of them to Zr or Hf), ωB97M-V is off by a mean of 18 kJ/mol (4.8%), and passes the marks that were set beforehand.", "check_of_the_search": "Of 139 random reactions that were searched again, with 2.5 times the effort and other random starts, 0 of 263 species and 2 of 32 saddles came out over 4 kJ/mol lower. The largest fall in a barrier was 41 kJ/mol (13%). The reaction enthalpies moved by a mean of 0.1 kJ/mol (0.04%). That leaves out 1 whose repeat hadn't ended.", "doubts": ["Some of these results are doubtful; see the notes after them."], "products_less_reactants": {"enthalpy_at_298_K_kJ_per_mol": {"ωB97M-V": 324.1, "PBE0-D3(BJ)": 339.9, "r²SCAN-D4": 376.5, "ωB97M(2)": 360.3}, "agreement": "The 4 values agree on its sign. They span 52 kJ/mol, or 16% of ωB97M-V's.", "its_parts_kJ_per_mol": {"ωB97M-V electronic energy": 337.5, "spin–orbit shift": -0.2, "PBE0-D3(BJ) zero-point energy": -15.7, "heating to 298 K": 2.4}, "PBE0-D3(BJ)_entropy_at_298_K_J_per_mol_K": 251, "ωB97M-V_Gibbs_energy_at_1_bar_kJ_per_mol": {"298 K": 249, "500 K": 196, "700 K": 144}, "D3(BJ)_dispersion's_part_of_PBE0's_value_kJ_per_mol": 13.5}, "the_broken_bond_in_PBE0-D3(BJ)": {"ligand": "hfac", "binds": "by 2 of its 2 possible donor atoms", "distances_Å": {"Pd–O": [1.975, 1.976]}, "sum_of_those_bonds'_orders": 0.8, "ligand's_intrinsic_charge_e": -0.46, "ligand's_Bader_charge_e": -0.52, "electronic_energy_to_part_the_unrelaxed_fragments_kJ_per_mol": 400, "their_relaxation_afterwards_kJ_per_mol": {"the rest": -11, "the ligand": -35}}, "ceilings_on_the_rate": {"method": "A rough ceiling, as no path was searched: the equilibrium constant, times the rate at which the two products would rejoin if every collision of hard spheres 5 Å across did so, and at most kT/h. A barrier to rejoining, a change of spin or the need to line up makes the real rate lower, perhaps by powers of ten. It's the forward rate alone, in the high-pressure limit, so a small molecule at a reactor's pressure can be far slower, and a surface far faster. The rates aren't checked against measurements, and an error of 10 kJ/mol changes one 8-fold at 300 °C. The methods share their entropies, whose error can be tenfold too, and isn't in the spread.", "200 °C": {"log10_of_the_rate_per_s": {"ωB97M-V": -12.9, "PBE0-D3(BJ)": -14.7, "r²SCAN-D4": -18.7, "ωB97M(2)": -16.9}, "spread_across_methods_in_powers_of_ten": 5.8, "in_ωB97M-V": {"set_by": "the products' parting", "ΔH_kJ_per_mol": 323, "log10_of_the_prefactor_of_exp(−ΔH/RT)_per_s": 22.8}}, "300 °C": {"log10_of_the_rate_per_s": {"ωB97M-V": -6.6, "PBE0-D3(BJ)": -8.1, "r²SCAN-D4": -11.4, "ωB97M(2)": -9.9}, "spread_across_methods_in_powers_of_ten": 4.8, "in_ωB97M-V": {"set_by": "the products' parting", "ΔH_kJ_per_mol": 322, "log10_of_the_prefactor_of_exp(−ΔH/RT)_per_s": 22.7}}, "400 °C": {"log10_of_the_rate_per_s": {"ωB97M-V": -2.2, "PBE0-D3(BJ)": -3.5, "r²SCAN-D4": -6.3, "ωB97M(2)": -5.1}, "spread_across_methods_in_powers_of_ten": 4.1, "in_ωB97M-V": {"set_by": "the products' parting", "ΔH_kJ_per_mol": 321, "log10_of_the_prefactor_of_exp(−ΔH/RT)_per_s": 22.7}}}, "species": [{"species": "Pd(hfac)2", "name": "bis(hexafluoroacetylacetonato)palladium", "formula": "C10H2F12O4Pd", "spin": "singlet", "spins_tried": ["singlet", "triplet"], "starts_relaxed": {"by the learned potential": 38, "by DFT, until clearly higher": 6}, "in_PBE0-D3(BJ)": {"bonds_to_the_centre": [{"ligand": "hfac", "count": 2, "binds": "by 2 of its 2 possible donor atoms", "distances_Å": {"Pd–O": [1.975, 1.976]}, "sum_of_those_bonds'_orders": 0.8, "ligand's_intrinsic_charge_e": -0.46}], "angles_degrees": {"O–Pd–O": [86, 94, 180]}, "centre's_charge_e": {"intrinsic": 0.92, "Bader": 1.04}, "dipole_moment_D": 0.0, "highest_filled_level_eV": -7.88, "orbital_gap_eV": 4.67, "zero_point_energy_kJ_per_mol": 358.6, "entropy_at_298_K_J_per_mol_K": 698, "strongest_harmonic_infrared_bands_[cm⁻¹,km/mol]": [[1213, 982], [1242, 995], [1280, 921], [1527, 438], [1679, 716]], "atoms_Å": "Pd 0.000 0.000 0.000; F -2.475 3.151 2.306; C -3.190 2.307 1.568; F -4.187 2.990 1.007; F -3.720 1.388 2.371; C -2.288 1.631 0.522; O -1.348 0.990 1.051; C -2.588 1.789 -0.826; C -1.826 1.212 -1.834; C -2.236 1.443 -3.298; F -1.248 2.041 -3.957; F -2.490 0.278 -3.887; F -3.324 2.205 -3.402; O -0.801 0.495 -1.737; H -3.445 2.381 -1.099; F 3.728 -1.382 -2.365; C 3.193 -2.303 -1.568; F 4.186 -2.992 -1.007; F 2.479 -3.142 -2.314; C 2.289 -1.630 -0.523; O 1.349 -0.989 -1.051; C 2.588 -1.789 0.825; C 1.826 -1.213 1.834; C 2.235 -1.446 3.298; F 3.328 -2.201 3.401; F 1.249 -2.054 3.953; F 2.481 -0.281 3.891; O 0.801 -0.496 1.737; H 3.445 -2.381 1.098"}}, {"species": "Pd(hfac)", "name": "(hexafluoroacetylacetonato)palladium", "formula": "C5HF6O2Pd", "spin": "doublet", "⟨S²⟩_in_ωB97M-V": 0.753, "spins_tried": ["doublet", "quartet"], "starts_relaxed": {"by the learned potential": 30, "by DFT, until clearly higher": 4}, "in_PBE0-D3(BJ)": {"bonds_to_the_centre": [{"ligand": "hfac", "count": 1, "binds": "by 2 of its 2 possible donor atoms", "distances_Å": {"Pd–O": [2.066, 2.066]}, "sum_of_those_bonds'_orders": 0.74, "ligand's_intrinsic_charge_e": -0.62}], "angles_degrees": {"O–Pd–O": [95]}, "centre's_charge_e": {"intrinsic": 0.62, "Bader": 0.65}, "centre's_intrinsic_spin_population": 0.78, "dipole_moment_D": 3.03, "highest_filled_level_eV": -7.28, "orbital_gap_eV": 4.21, "zero_point_energy_kJ_per_mol": 175.9, "entropy_at_298_K_J_per_mol_K": 489, "strongest_harmonic_infrared_bands_[cm⁻¹,km/mol]": [[1198, 508], [1237, 422], [1284, 382], [1533, 302], [1682, 262]], "atoms_Å": "Pd 0.000 0.000 0.000; F 2.029 -0.021 4.251; C 1.773 1.183 3.740; F 2.919 1.692 3.287; F 1.345 1.964 4.732; C 0.759 1.060 2.587; O 1.180 0.327 1.664; C -0.448 1.748 2.707; C -1.480 1.754 1.769; C -2.740 2.581 2.091; F -3.811 1.788 2.113; F -2.670 3.204 3.267; F -2.929 3.506 1.150; O -1.564 1.177 0.661; H -0.597 2.326 3.604"}}, {"species": "hfac", "name": "the neutral radical of the hexafluoroacetylacetonato ligand", "formula": "C5HF6O2", "smiles": "[O]C(=CC(=O)C(F)(F)F)C(F)(F)F", "spin": "doublet", "⟨S²⟩_in_ωB97M-V": 0.775}], "notes_on_the_results": {"doubts": ["Without the double hybrid the functionals' values of the reaction energy still span 52 kJ/mol, and no CCSD(T) decides between them."]}, "run_times": ["search over shapes, conformers and spins, with the learned potential OrbMol-v2, 3 runs (14 to 29 atoms): 66 to 231 s each on 4 vCPUs (AMD EPYC).", "PBE0-D3(BJ) relaxations and vibrations, in the DFT code (29 atoms): 1,895 s on 16 vCPUs (AMD EPYC).", "single points in four functionals, with PBE0's charges and bond orders, in the DFT code (29 atoms): 736 s on 16 vCPUs (AMD EPYC).", "PBE0-D3(BJ) relaxations and vibrations, in the DFT code, 2 runs (14 to 15 atoms): 222 to 2,000 s each on 8 vCPUs (AMD EPYC).", "single points in four functionals, with PBE0's charges and bond orders, in the DFT code, 2 runs (14 to 15 atoms): 73 to 476 s each on 8 vCPUs (AMD EPYC).", "PBE0 single points without and with spin–orbit coupling, in the DFT code (29 atoms): 55 s on 16 vCPUs (AMD EPYC).", "PBE0 single points without and with spin–orbit coupling, in the DFT code, 2 runs (14 to 15 atoms): 154 to 236 s each on 8 vCPUs (AMD EPYC).", "PBE0-D3(BJ) single points of the two unrelaxed fragments, in the DFT code (15 atoms): 31 s on 16 vCPUs (AMD EPYC)."]}